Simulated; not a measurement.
{"formula": "Pd3Ag3Au2", "space_group": "Pmmm", "property": "plasma frequency and Fermi velocity", "method": {"name": "r²SCAN", "program": "The DFT code and BoltzTraP2 26.3.1", "known_error": "In our tests on 28 metals, its plasma frequencies missed the measured ones by 13% in the median and were mostly too high, most of all in the magnets Fe and FeSn, at 1.7 and 2.6 times the measured."}, "notes": ["BoltzTraP2 interpolated the bands from 1800 irreducible k-points. The sums over the Fermi surface are at 300 K, without spin–orbit coupling. The plasma frequency is Drude's, unscreened. All electrons are taken to have one mean free path λ, which isn't calculated. Correlations that make electrons heavier are left out."], "structure": {"cell": {"a": 4.057, "b": 4.071, "c": 7.925}, "sites": [["Pd", "1a", 0, 0, 0], ["Pd", "1c", 0, 0, 0.5], ["Pd", "1f", 0.5, 0.5, 0], ["Ag", "1h", 0.5, 0.5, 0.5], ["Ag", "2r", 0, 0.5, 0.2468], ["Au", "2s", 0.5, 0, 0.2463]], "relaxed_in": "r²SCAN", "starting_structure": "a calculated one from the Alexandria database"}, "values": {"plasma_frequency_eV": 6.1, "rms_fermi_velocity_1e5_m_per_s": 8.55, "resistivity_times_mean_free_path_1e-16_ohm_m2": 12.1, "lowest_plasma_frequency_eV": 5.81, "highest_plasma_frequency_eV": 6.44, "resistivity_times_mean_free_path_along_best_axis_1e-16_ohm_m2": 11.2, "resistivity_times_mean_free_path_along_worst_axis_1e-16_ohm_m2": 13.0}, "ground_state": {"method": "r²SCAN", "program": "dft", "energy_above_hull_meV_per_atom": 0, "magnetic_order": "none"}, "notes_on_the_results": {"notes": ["The plasma frequency is 6.44 eV along c, 6.04 along a and 5.81 along b, with a root mean square of 6.10. On their own k-mesh, these sums have 0.32 states per eV and atom at the Fermi level.", "The resistivity times λ is 11.2 × 10⁻¹⁶ Ω m² along c, 12.3 along a and 13.0 along b, with a harmonic mean of 12.1."]}, "run_times": {"this_property": ["r²SCAN single point with band energies (8 atoms, 392 k-points, bands at 107 k-points): 26 s on 4 vCPUs (AMD EPYC).", "r²SCAN single point with band energies, 7 runs (8 atoms, 392 k-points): from 10 s (bands at 272 k-points) to 21 s (bands at 900 k-points) on 16 vCPUs (AMD EPYC), summing to 1.9 min.", "BoltzTraP2, band interpolation and Boltzmann transport, 4 runs (8 atoms, 4 bands): from 15 s (272 irreducible k-points) to 27 s (1,800 irreducible k-points) on 4 vCPUs (AMD EPYC), summing to 78 s.", "Together these used 38 vCPU-minutes."]}}